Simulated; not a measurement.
{"material": "amorphous Hf₀.₆Si₀.₄O₁.₂₂N₀.₅₂ on 4H-SiC", "family": "amorphous insulators on GaN and silicon carbide", "design": {"channel": "4H-SiC", "host": "Hf", "guest": "Si", "share": 0.4, "nitrogen": 0.3}, "what": "one periodic stack of amorphous Hf₀.₆Si₀.₄O₁.₂₂N₀.₅₂ and 4H-SiC(0001), with two interfaces", "formula": "Hf24C120H24N24O56Si136", "method": "Quenched from the melt with the learned potential PET-MAD, and partly relaxed in r²SCAN with the channel's inner planes held. The barriers use this stack's line-up, HSE06 edges for the channel, and dielectric-dependent PBE0 edges for the vibrating glass. The channel is two mirrored halves, whose backs are capped with hydrogen and face each other across a gap.", "check_against_measurements": {"summary": "Barriers for holes were compared with 18 photoemission values from three groups, mostly of simple oxides on GaN. A change of insulator within one group's values was 0.63 eV off, against 1.03 eV for predicting no change, but among the metal oxides alone it was hardly better than predicting no change. Barriers for electrons failed the same check (1.6 eV off, no better than no change), and oxynitrides, the interface's own dipole and the other properties are unchecked.", "properties": {"barrier for holes": {"bar": "missed, with an error in a change of 0.63 eV, where 0.5 was allowed and predicting no change gives 1.03", "least_change_taken_as_resolved": "0.65 eV"}}, "failed": {"barrier for electrons": "an error in a change of 1.63 eV, against a bar of 0.50 and 1.60 for predicting no change"}}, "known_limit": "Against 12 measured cases on GaN and SiC, ten of this method's conduction edges were within about 0.8 eV, as often high as low. MgO's was about 3 eV too low, and that of an oxide of Al and Ti 1.5 eV too high. So a change in the barrier for electrons between insulators was no better than predicting none.", "caveats": ["By our own rule, a cell is partly crystallised if its cations' strongest Bragg peak is over half a perfect crystal's. Glassy ones have 0.15 to 0.4 of it, and some lie between.", "The hybrid's gaps of these glasses can miss those of real films by about 2 eV either way. Silica's is 9.9 eV against a measured 8.9 (Afanas'ev and Stesmans, 2000), and MgO's barriers on GaN are 2.3 eV for holes and 0.1 for electrons, against a measured 1.2 and 2.8 (Supardan and colleagues, 2019)."], "against_photoemission": "This very pair wasn't compared. In the check's HfO₂ on 4H-SiC, the insulator's conduction edge over the channel's valence edge is 0.23 eV above one group's measured value, and the barrier for holes is 0.57 eV above one group's measured value. Nitrogen moves the valence edge, and this design may miss by another amount.", "quench_ps": 13.8, "partly_crystallised": false, "strongest_bragg_peak_of_the_cations": 0.284, "barriers_ev": {"electrons": 0.677, "holes": 1.341}, "r2scan_gap_at_one_k_point_ev": 2.065, "largest_force_left_ev_angstrom": 0.082, "structure_from_learned_potential": {"lattice_angstrom": [[9.228, 5.328, 0.0], [-9.228, 5.328, 0.0], [0.0, 0.0, 45.251]], "sites_fractional": [["Si", 0.0015, 0.5017, 0.6046], ["Si", 0.1653, 0.8334, 0.6039], ["Si", 0.9979, 0.0016, 0.6052], ["Si", 0.1666, 0.3353, 0.6069], ["Si", 0.3327, 0.6672, 0.6036], ["Si", 0.3329, 0.1681, 0.6072], ["Si", 0.5003, 0.4992, 0.608], ["Si", 0.662, 0.8277, 0.6065], ["Si", 0.5021, 0.0032, 0.6038], ["Si", 0.6667, 0.3289, 0.6053], ["Si", 0.8295, 0.665, 0.6069], ["Si", 0.8325, 0.1673, 0.6046], ["C", 0.1659, 0.6676, 0.5902], ["C", 0.3341, 0.0027, 0.5922], ["C", 0.1662, 0.1681, 0.5928], ["C", 0.3339, 0.498, 0.5921], ["C", 0.5007, 0.8348, 0.5915], ["C", 0.5, 0.3331, 0.5931], ["C", 0.6639, 0.6642, 0.5922], ["C", 0.8297, 0.998, 0.5926], ["C", 0.6681, 0.1663, 0.59], ["C", 0.8325, 0.4996, 0.5926], ["C", 0.9966, 0.8336, 0.5917], ["C", 0.0002, 0.3326, 0.5918], ["Si", 0.1663, 0.6667, 0.5493], ["Si", 0.3336, 0.0009, 0.55], ["Si", 0.1669, 0.1673, 0.5504], ["Si", 0.3335, 0.499, 0.5503], ["Si", 0.5004, 0.8335, 0.5497], ["Si", 0.4997, 0.3335, 0.5506], ["Si", 0.6658, 0.666, 0.5504], ["Si", 0.8324, 0.9993, 0.5501], ["Si", 0.6672, 0.1667, 0.5491], ["Si", 0.8332, 0.5002, 0.5503], ["Si", 0.9988, 0.8332, 0.55], ["Si", 0.0003, 0.3331, 0.5499], ["C", 0.1667, 0.5, 0.5362], ["C", 0.3333, 0.8333, 0.5362], ["C", 0.1667, 1.0, 0.5362], ["C", 0.3333, 0.3333, 0.5362], ["C", 0.5, 0.6667, 0.5362], ["C", 0.5, 0.1667, 0.5362], ["C", 0.6667, 0.5, 0.5362], ["C", 0.8333, 0.8333, 0.5362], ["C", 0.6667, 1.0, 0.5362], ["C", 0.8333, 0.3333, 0.5362], ["C", 0.0, 0.6667, 0.5362], ["C", 0.0, 0.1667, 0.5362], ["Si", 0.1667, 0.5, 0.4943], ["Si", 0.3333, 0.8333, 0.4943], ["Si", 0.1667, 1.0, 0.4943], ["Si", 0.3333, 0.3333, 0.4943], ["Si", 0.5, 0.6667, 0.4943], ["Si", 0.5, 0.1667, 0.4943], ["Si", 0.6667, 0.5, 0.4943], ["Si", 0.8333, 0.8333, 0.4943], ["Si", 0.6667, 1.0, 0.4943], ["Si", 0.8333, 0.3333, 0.4943], ["Si", 0.0, 0.6667, 0.4943], ["Si", 0.0, 0.1667, 0.4943], ["C", 0.1667, 0.6667, 0.4804], ["C", 0.3333, 0.0, 0.4804], ["C", 0.1667, 0.1667, 0.4804], ["C", 0.3333, 0.5, 0.4804], ["C", 0.5, 0.8333, 0.4804], ["C", 0.5, 0.3333, 0.4804], ["C", 0.6667, 0.6667, 0.4804], ["C", 0.8333, 0.0, 0.4804], ["C", 0.6667, 0.1667, 0.4804], ["C", 0.8333, 0.5, 0.4804], ["C", 0.0, 0.8333, 0.4804], ["C", 0.0, 0.3333, 0.4804], ["Si", 0.1667, 0.6667, 0.4387], ["Si", 0.3333, 0.0, 0.4387], ["Si", 0.1667, 0.1667, 0.4387], ["Si", 0.3333, 0.5, 0.4387], ["Si", 0.5, 0.8333, 0.4387], ["Si", 0.5, 0.3333, 0.4387], ["Si", 0.6667, 0.6667, 0.4387], ["Si", 0.8333, 0.0, 0.4387], ["Si", 0.6667, 0.1667, 0.4387], ["Si", 0.8333, 0.5, 0.4387], ["Si", 0.0, 0.8333, 0.4387], ["Si", 0.0, 0.3333, 0.4387], ["C", 1.0, 0.5, 0.4249], ["C", 0.1667, 0.8333, 0.4249], ["C", 0.0, 0.0, 0.4249], ["C", 0.1667, 0.3333, 0.4249], ["C", 0.3333, 0.6667, 0.4249], ["C", 0.3333, 0.1667, 0.4249], ["C", 0.5, 0.5, 0.4249], ["C", 0.6667, 0.8333, 0.4249], ["C", 0.5, 1.0, 0.4249], ["C", 0.6667, 0.3333, 0.4249], ["C", 0.8333, 0.6667, 0.4249], ["C", 0.8333, 0.1667, 0.4249], ["Si", 1.0, 0.5, 0.383], ["Si", 0.1667, 0.8333, 0.383], ["Si", 0.0, 0.0, 0.383], ["Si", 0.1667, 0.3333, 0.383], ["Si", 0.3333, 0.6667, 0.383], ["Si", 0.3333, 0.1667, 0.383], ["Si", 0.5, 0.5, 0.383], ["Si", 0.6667, 0.8333, 0.383], ["Si", 0.5, 1.0, 0.383], ["Si", 0.6667, 0.3333, 0.383], ["Si", 0.8333, 0.6667, 0.383], ["Si", 0.8333, 0.1667, 0.383], ["C", 0.1667, 0.6667, 0.3691], ["C", 0.3333, 0.0, 0.3691], ["C", 0.1667, 0.1667, 0.3691], ["C", 0.3333, 0.5, 0.3691], ["C", 0.5, 0.8333, 0.3691], ["C", 0.5, 0.3333, 0.3691], ["C", 0.6667, 0.6667, 0.3691], ["C", 0.8333, 0.0, 0.3691], ["C", 0.6667, 0.1667, 0.3691], ["C", 0.8333, 0.5, 0.3691], ["C", 0.0, 0.8333, 0.3691], ["C", 0.0, 0.3333, 0.3691], ["H", 0.1667, 0.6667, 0.3455], ["H", 0.3333, 0.0, 0.3455], ["H", 0.1667, 0.1667, 0.3455], ["H", 0.3333, 0.5, 0.3455], ["H", 0.5, 0.8333, 0.3455], ["H", 0.5, 0.3333, 0.3455], ["H", 0.6667, 0.6667, 0.3455], ["H", 0.8333, 0.0, 0.3455], ["H", 0.6667, 0.1667, 0.3455], ["H", 0.8333, 0.5, 0.3455], ["H", 0.0, 0.8333, 0.3455], ["H", 0.0, 0.3333, 0.3455], ["Si", 0.0029, 0.5066, 0.0004], ["Si", 0.1687, 0.8361, 0.999], ["Si", 0.0004, 0.0037, 0.9988], ["Si", 0.1655, 0.3366, 0.0], ["Si", 0.3366, 0.6758, 0.9993], ["Si", 0.3295, 0.1678, 0.9984], ["Si", 0.4988, 0.5027, 0.9993], ["Si", 0.6697, 0.8361, 0.9989], ["Si", 0.5119, 0.0102, 0.9967], ["Si", 0.6648, 0.3402, 0.002], ["Si", 0.8354, 0.6744, 0.0009], ["Si", 0.8368, 0.1739, 0.0001], ["C", 0.1693, 0.6715, 0.0145], ["C", 0.3391, 0.0037, 0.0111], ["C", 0.1654, 0.1689, 0.0139], ["C", 0.3338, 0.5055, 0.0129], ["C", 0.5055, 0.8412, 0.0124], ["C", 0.4955, 0.3351, 0.0138], ["C", 0.6667, 0.6688, 0.0138], ["C", 0.8341, 0.004, 0.0134], ["C", 0.6689, 0.1729, 0.0135], ["C", 0.8349, 0.5066, 0.0141], ["C", 0.0031, 0.8383, 0.0136], ["C", 0.001, 0.3387, 0.014], ["Si", 0.1672, 0.6675, 0.0557], ["Si", 0.3349, 0.0005, 0.0545], ["Si", 0.1662, 0.1667, 0.0553], ["Si", 0.3334, 0.5009, 0.0551], ["Si", 0.5011, 0.8353, 0.0549], ["Si", 0.4984, 0.3335, 0.0555], ["Si", 0.6665, 0.6669, 0.0556], ["Si", 0.8336, 0.0007, 0.0552], ["Si", 0.6663, 0.1667, 0.0555], ["Si", 0.834, 0.5017, 0.0559], ["Si", 0.0008, 0.8342, 0.0555], ["Si", 0.0003, 0.3341, 0.0557], ["C", 0.1667, 0.5, 0.0694], ["C", 0.3333, 0.8333, 0.0694], ["C", 0.1667, 1.0, 0.0694], ["C", 0.3333, 0.3333, 0.0694], ["C", 0.5, 0.6667, 0.0694], ["C", 0.5, 0.1667, 0.0694], ["C", 0.6667, 0.5, 0.0694], ["C", 0.8333, 0.8333, 0.0694], ["C", 0.6667, 1.0, 0.0694], ["C", 0.8333, 0.3333, 0.0694], ["C", 0.0, 0.6667, 0.0694], ["C", 0.0, 0.1667, 0.0694], ["Si", 0.1667, 0.5, 0.1113], ["Si", 0.3333, 0.8333, 0.1113], ["Si", 0.1667, 1.0, 0.1113], ["Si", 0.3333, 0.3333, 0.1113], ["Si", 0.5, 0.6667, 0.1113], ["Si", 0.5, 0.1667, 0.1113], ["Si", 0.6667, 0.5, 0.1113], ["Si", 0.8333, 0.8333, 0.1113], ["Si", 0.6667, 1.0, 0.1113], ["Si", 0.8333, 0.3333, 0.1113], ["Si", 0.0, 0.6667, 0.1113], ["Si", 0.0, 0.1667, 0.1113], ["C", 0.1667, 0.6667, 0.1252], ["C", 0.3333, 0.0, 0.1252], ["C", 0.1667, 0.1667, 0.1252], ["C", 0.3333, 0.5, 0.1252], ["C", 0.5, 0.8333, 0.1252], ["C", 0.5, 0.3333, 0.1252], ["C", 0.6667, 0.6667, 0.1252], ["C", 0.8333, 0.0, 0.1252], ["C", 0.6667, 0.1667, 0.1252], ["C", 0.8333, 0.5, 0.1252], ["C", 0.0, 0.8333, 0.1252], ["C", 0.0, 0.3333, 0.1252], ["Si", 0.1667, 0.6667, 0.1669], ["Si", 0.3333, 0.0, 0.1669], ["Si", 0.1667, 0.1667, 0.1669], ["Si", 0.3333, 0.5, 0.1669], ["Si", 0.5, 0.8333, 0.1669], ["Si", 0.5, 0.3333, 0.1669], ["Si", 0.6667, 0.6667, 0.1669], ["Si", 0.8333, 0.0, 0.1669], ["Si", 0.6667, 0.1667, 0.1669], ["Si", 0.8333, 0.5, 0.1669], ["Si", 0.0, 0.8333, 0.1669], ["Si", 0.0, 0.3333, 0.1669], ["C", 1.0, 0.5, 0.1807], ["C", 0.1667, 0.8333, 0.1807], ["C", 0.0, 0.0, 0.1807], ["C", 0.1667, 0.3333, 0.1807], ["C", 0.3333, 0.6667, 0.1807], ["C", 0.3333, 0.1667, 0.1807], ["C", 0.5, 0.5, 0.1807], ["C", 0.6667, 0.8333, 0.1807], ["C", 0.5, 1.0, 0.1807], ["C", 0.6667, 0.3333, 0.1807], ["C", 0.8333, 0.6667, 0.1807], ["C", 0.8333, 0.1667, 0.1807], ["Si", 1.0, 0.5, 0.2226], ["Si", 0.1667, 0.8333, 0.2226], ["Si", 0.0, 0.0, 0.2226], ["Si", 0.1667, 0.3333, 0.2226], ["Si", 0.3333, 0.6667, 0.2226], ["Si", 0.3333, 0.1667, 0.2226], ["Si", 0.5, 0.5, 0.2226], ["Si", 0.6667, 0.8333, 0.2226], ["Si", 0.5, 1.0, 0.2226], ["Si", 0.6667, 0.3333, 0.2226], ["Si", 0.8333, 0.6667, 0.2226], ["Si", 0.8333, 0.1667, 0.2226], ["C", 0.1667, 0.6667, 0.2365], ["C", 0.3333, 0.0, 0.2365], ["C", 0.1667, 0.1667, 0.2365], ["C", 0.3333, 0.5, 0.2365], ["C", 0.5, 0.8333, 0.2365], ["C", 0.5, 0.3333, 0.2365], ["C", 0.6667, 0.6667, 0.2365], ["C", 0.8333, 0.0, 0.2365], ["C", 0.6667, 0.1667, 0.2365], ["C", 0.8333, 0.5, 0.2365], ["C", 0.0, 0.8333, 0.2365], ["C", 0.0, 0.3333, 0.2365], ["H", 0.1667, 0.6667, 0.2602], ["H", 0.3333, 0.0, 0.2602], ["H", 0.1667, 0.1667, 0.2602], ["H", 0.3333, 0.5, 0.2602], ["H", 0.5, 0.8333, 0.2602], ["H", 0.5, 0.3333, 0.2602], ["H", 0.6667, 0.6667, 0.2602], ["H", 0.8333, 0.0, 0.2602], ["H", 0.6667, 0.1667, 0.2602], ["H", 0.8333, 0.5, 0.2602], ["H", 0.0, 0.8333, 0.2602], ["H", 0.0, 0.3333, 0.2602], ["N", 0.8231, 0.6688, 0.6448], ["O", 0.498, 0.6805, 0.6963], ["O", 0.453, 0.617, 0.913], ["N", 0.4912, 0.0217, 0.7915], ["O", 0.8366, 0.1863, 0.9639], ["O", 0.644, 0.7107, 0.8701], ["Hf", 0.0016, 0.83, 0.6642], ["N", 0.6784, 0.8264, 0.9607], ["N", 0.7587, 0.3015, 0.9173], ["N", 0.9887, 0.9906, 0.9607], ["Hf", 0.3788, 0.9809, 0.7503], ["N", 0.9553, 0.4903, 0.8605], ["Hf", 0.0848, 0.7101, 0.88], ["O", 0.8328, 0.715, 0.7982], ["N", 0.6573, 0.2257, 0.8463], ["Hf", 0.1178, 0.6301, 0.7677], ["Hf", 0.6592, 0.6426, 0.6747], ["O", 0.5249, 0.0185, 0.6407], ["Hf", 0.8256, 0.4938, 0.9416], ["Si", 0.3284, 0.0579, 0.8777], ["Si", 0.8535, 0.0062, 0.8972], ["O", 0.082, 0.0791, 0.6959], ["O", 0.2492, 0.6904, 0.8535], ["N", 0.9635, 0.8694, 0.7454], ["O", 0.2973, 0.1887, 0.8732], ["O", 0.0235, 0.5035, 0.6404], ["N", 0.2796, 0.7376, 0.7361], ["N", 0.1791, 0.5647, 0.6912], ["O", 0.4766, 0.6081, 0.8229], ["Hf", 0.3098, 0.5543, 0.7234], ["O", 0.308, 0.16, 0.963], ["O", 0.8345, 0.6882, 0.9627], ["O", 0.3267, 0.1779, 0.6436], ["N", 0.7141, 0.0287, 0.912], ["O", 0.5621, 0.0225, 0.731], ["O", 0.4046, 0.5266, 0.7653], ["Si", 0.8389, 0.8421, 0.9477], ["Hf", 0.2177, 0.2483, 0.842], ["Hf", 0.2878, 0.8461, 0.8201], ["O", 0.9231, 0.5941, 0.7512], ["O", 0.6656, 0.3551, 0.9664], ["O", 0.6632, 0.0127, 0.681], ["Hf", 0.8677, 0.0395, 0.6781], ["O", 0.1665, 0.6644, 0.9144], ["Si", 0.8999, 0.0906, 0.8276], ["N", 0.3342, 0.6983, 0.9616], ["O", 0.7792, 0.2774, 0.7461], ["O", 0.8247, 0.8425, 0.6877], ["Hf", 0.1048, 0.4845, 0.8363], ["Hf", 0.9554, 0.2239, 0.7583], ["O", 0.553, 0.8076, 0.7803], ["Hf", 0.1622, 0.184, 0.9383], ["Si", 0.1933, 0.7279, 0.7026], ["Si", 0.7439, 0.6649, 0.8901], ["O", 0.4736, 0.0923, 0.8948], ["O", 0.7393, 0.5906, 0.7166], ["Hf", 0.7506, 0.3809, 0.8769], ["Hf", 0.4437, 0.6602, 0.8652], ["O", 0.7014, 0.4144, 0.7961], ["N", 0.8282, 0.8371, 0.909], ["Hf", 0.524, 0.2156, 0.8108], ["Si", 0.7182, 0.1503, 0.938], ["O", 0.9898, 0.4961, 0.8013], ["Hf", 0.4698, 0.8195, 0.6695], ["Si", 0.9129, 0.7099, 0.7278], ["Si", 0.4737, 0.4879, 0.928], ["Si", 0.6085, 0.9577, 0.8001], ["Hf", 0.7004, 0.4085, 0.7523], ["N", 0.8725, 0.1374, 0.7182], ["O", 0.818, 0.0319, 0.8604], ["O", 0.4649, 0.8331, 0.8896], ["O", 0.2799, 0.6473, 0.7981], ["N", 0.3242, 0.663, 0.6407], ["O", 0.6323, 0.5227, 0.9128], ["O", 0.0266, 0.2652, 0.829], ["N", 0.35, 0.2656, 0.8088], ["O", 0.1537, 0.3251, 0.9641], ["O", 0.8195, 0.1645, 0.6422], ["Hf", 0.3343, 0.2989, 0.7655], ["O", 0.0193, 0.1297, 0.9026], ["O", 0.4991, 0.5053, 0.9632], ["O", 0.3262, 0.8656, 0.6859], ["O", 0.1846, 0.9203, 0.8895], ["O", 0.6954, 0.2434, 0.6913], ["O", 0.113, 0.4362, 0.7512], ["O", 0.3248, 0.3772, 0.7095], ["O", 0.2551, 0.0481, 0.7292], ["O", 0.3395, 0.3407, 0.918], ["O", 0.5094, 0.5008, 0.6447], ["O", 0.1555, 0.8379, 0.6395], ["Si", 0.4369, 0.6464, 0.7923], ["O", 0.3641, 0.032, 0.8427], ["Hf", 0.5144, 0.815, 0.9337], ["Si", 0.1711, 0.519, 0.6555], ["N", 0.0646, 0.7729, 0.8324], ["O", 0.8868, 0.6298, 0.9031], ["O", 0.1637, 0.8167, 0.9627], ["O", 0.5396, 0.8947, 0.8343], ["N", 0.0102, 0.5272, 0.9624], ["Hf", 0.2485, 0.2558, 0.6735], ["Hf", 0.8681, 0.582, 0.823], ["Hf", 0.0195, 0.8841, 0.7947], ["O", 0.5564, 0.0289, 0.9583], ["O", 0.2612, 0.4456, 0.8569], ["O", 0.6469, 0.8138, 0.6431], ["N", 0.1106, 0.1595, 0.7576], ["N", 0.4928, 0.2531, 0.7571], ["N", 0.1916, 0.8521, 0.7801], ["Hf", 0.6002, 0.0345, 0.8721], ["O", 0.6672, 0.2974, 0.6405], ["N", 0.7955, 0.0674, 0.7974], ["Si", 0.0947, 0.0313, 0.7325], ["O", 0.7399, 0.5563, 0.859], ["Si", 0.7144, 0.1477, 0.7183], ["Si", 0.6702, 0.1627, 0.6587], ["Si", 0.1702, 0.6739, 0.9499], ["N", 0.1678, 0.3536, 0.6466], ["N", 0.0381, 0.7386, 0.7007], ["O", 0.9949, 0.0101, 0.6422], ["O", 0.0242, 0.0392, 0.8245]]}, "structure_after_r2scan": {"lattice_angstrom": [[9.228, 5.328, 0.0], [-9.228, 5.328, 0.0], [0.0, 0.0, 45.251]], "sites_fractional": [["Si", 0.0015, 0.4999, 0.6048], ["Si", 0.1652, 0.8319, 0.6044], ["Si", 0.9992, 0.0005, 0.6055], ["Si", 0.1662, 0.3329, 0.6066], ["Si", 0.3322, 0.6649, 0.604], ["Si", 0.3335, 0.1667, 0.6068], ["Si", 0.5011, 0.4986, 0.6076], ["Si", 0.6632, 0.828, 0.6066], ["Si", 0.501, 0.0009, 0.6043], ["Si", 0.6662, 0.3275, 0.6057], ["Si", 0.8303, 0.6636, 0.6074], ["Si", 0.8317, 0.166, 0.6049], ["C", 0.1657, 0.6665, 0.5904], ["C", 0.3337, 0.0007, 0.5923], ["C", 0.1665, 0.1665, 0.5927], ["C", 0.3339, 0.4969, 0.5919], ["C", 0.5004, 0.8333, 0.5918], ["C", 0.5005, 0.332, 0.593], ["C", 0.6652, 0.6645, 0.5924], ["C", 0.8311, 0.9979, 0.5929], ["C", 0.6671, 0.1646, 0.5904], ["C", 0.8324, 0.4978, 0.5929], ["C", 0.9971, 0.8326, 0.5919], ["C", 0.9992, 0.3309, 0.5918], ["Si", 0.1662, 0.6666, 0.5495], ["Si", 0.3335, 0.0005, 0.5501], ["Si", 0.1669, 0.167, 0.5503], ["Si", 0.3336, 0.4988, 0.5502], ["Si", 0.5003, 0.8333, 0.5499], ["Si", 0.5, 0.3333, 0.5506], ["Si", 0.6662, 0.6661, 0.5505], ["Si", 0.8326, 0.9992, 0.5503], ["Si", 0.6669, 0.1664, 0.5493], ["Si", 0.8331, 0.4998, 0.5505], ["Si", 0.9987, 0.8329, 0.5501], ["Si", 0.9999, 0.3327, 0.55], ["C", 0.1667, 0.5, 0.5362], ["C", 0.3333, 0.8333, 0.5362], ["C", 0.1667, 1.0, 0.5362], ["C", 0.3333, 0.3333, 0.5362], ["C", 0.5, 0.6667, 0.5362], ["C", 0.5, 0.1667, 0.5362], ["C", 0.6667, 0.5, 0.5362], ["C", 0.8333, 0.8333, 0.5362], ["C", 0.6667, 1.0, 0.5362], ["C", 0.8333, 0.3333, 0.5362], ["C", 0.0, 0.6667, 0.5362], ["C", 0.0, 0.1667, 0.5362], ["Si", 0.1667, 0.5, 0.4943], ["Si", 0.3333, 0.8333, 0.4943], ["Si", 0.1667, 1.0, 0.4943], ["Si", 0.3333, 0.3333, 0.4943], ["Si", 0.5, 0.6667, 0.4943], ["Si", 0.5, 0.1667, 0.4943], ["Si", 0.6667, 0.5, 0.4943], ["Si", 0.8333, 0.8333, 0.4943], ["Si", 0.6667, 1.0, 0.4943], ["Si", 0.8333, 0.3333, 0.4943], ["Si", 0.0, 0.6667, 0.4943], ["Si", 0.0, 0.1667, 0.4943], ["C", 0.1667, 0.6667, 0.4804], ["C", 0.3333, 0.0, 0.4804], ["C", 0.1667, 0.1667, 0.4804], ["C", 0.3333, 0.5, 0.4804], ["C", 0.5, 0.8333, 0.4804], ["C", 0.5, 0.3333, 0.4804], ["C", 0.6667, 0.6667, 0.4804], ["C", 0.8333, 0.0, 0.4804], ["C", 0.6667, 0.1667, 0.4804], ["C", 0.8333, 0.5, 0.4804], ["C", 0.0, 0.8333, 0.4804], ["C", 0.0, 0.3333, 0.4804], ["Si", 0.1667, 0.6667, 0.4387], ["Si", 0.3333, 0.0, 0.4387], ["Si", 0.1667, 0.1667, 0.4387], ["Si", 0.3333, 0.5, 0.4387], ["Si", 0.5, 0.8333, 0.4387], ["Si", 0.5, 0.3333, 0.4387], ["Si", 0.6667, 0.6667, 0.4387], ["Si", 0.8333, 0.0, 0.4387], ["Si", 0.6667, 0.1667, 0.4387], ["Si", 0.8333, 0.5, 0.4387], ["Si", 0.0, 0.8333, 0.4387], ["Si", 0.0, 0.3333, 0.4387], ["C", 1.0, 0.5, 0.4249], ["C", 0.1667, 0.8333, 0.4249], ["C", 0.0, 0.0, 0.4249], ["C", 0.1667, 0.3333, 0.4249], ["C", 0.3333, 0.6667, 0.4249], ["C", 0.3333, 0.1667, 0.4249], ["C", 0.5, 0.5, 0.4249], ["C", 0.6667, 0.8333, 0.4249], ["C", 0.5, 1.0, 0.4249], ["C", 0.6667, 0.3333, 0.4249], ["C", 0.8333, 0.6667, 0.4249], ["C", 0.8333, 0.1667, 0.4249], ["Si", 1.0, 0.5, 0.383], ["Si", 0.1667, 0.8333, 0.383], ["Si", 0.0, 0.0, 0.383], ["Si", 0.1667, 0.3333, 0.383], ["Si", 0.3333, 0.6667, 0.383], ["Si", 0.3333, 0.1667, 0.383], ["Si", 0.5, 0.5, 0.383], ["Si", 0.6667, 0.8333, 0.383], ["Si", 0.5, 1.0, 0.383], ["Si", 0.6667, 0.3333, 0.383], ["Si", 0.8333, 0.6667, 0.383], ["Si", 0.8333, 0.1667, 0.383], ["C", 0.1667, 0.6667, 0.3691], ["C", 0.3333, 0.0, 0.3691], ["C", 0.1667, 0.1667, 0.3691], ["C", 0.3333, 0.5, 0.3691], ["C", 0.5, 0.8333, 0.3691], ["C", 0.5, 0.3333, 0.3691], ["C", 0.6667, 0.6667, 0.3691], ["C", 0.8333, 0.0, 0.3691], ["C", 0.6667, 0.1667, 0.3691], ["C", 0.8333, 0.5, 0.3691], ["C", 0.0, 0.8333, 0.3691], ["C", 0.0, 0.3333, 0.3691], ["H", 0.1667, 0.6667, 0.3455], ["H", 0.3333, 0.0, 0.3455], ["H", 0.1667, 0.1667, 0.3455], ["H", 0.3333, 0.5, 0.3455], ["H", 0.5, 0.8333, 0.3455], ["H", 0.5, 0.3333, 0.3455], ["H", 0.6667, 0.6667, 0.3455], ["H", 0.8333, 0.0, 0.3455], ["H", 0.6667, 0.1667, 0.3455], ["H", 0.8333, 0.5, 0.3455], ["H", 0.0, 0.8333, 0.3455], ["H", 0.0, 0.3333, 0.3455], ["Si", 0.0016, 0.5026, 0.001], ["Si", 0.1678, 0.8326, 0.9993], ["Si", 0.9987, 0.9994, 0.9991], ["Si", 0.1646, 0.3322, 1.0], ["Si", 0.3355, 0.6717, 0.9997], ["Si", 0.3282, 0.1637, 0.9989], ["Si", 0.4976, 0.4983, 0.9997], ["Si", 0.6679, 0.8319, 0.9993], ["Si", 0.5104, 0.0064, 0.997], ["Si", 0.6643, 0.3371, 0.0021], ["Si", 0.8341, 0.6699, 0.0012], ["Si", 0.835, 0.1696, 0.0002], ["C", 0.1685, 0.6684, 0.0148], ["C", 0.338, 0.0003, 0.0114], ["C", 0.1644, 0.1656, 0.0141], ["C", 0.3328, 0.5017, 0.013], ["C", 0.5042, 0.8377, 0.0126], ["C", 0.4949, 0.3316, 0.0139], ["C", 0.6654, 0.665, 0.0139], ["C", 0.8328, 0.0008, 0.0135], ["C", 0.6682, 0.17, 0.0136], ["C", 0.8341, 0.5033, 0.0145], ["C", 0.0023, 0.8348, 0.0137], ["C", 0.0002, 0.3347, 0.014], ["Si", 0.1671, 0.6669, 0.0558], ["Si", 0.3348, 0.9999, 0.0546], ["Si", 0.1658, 0.1661, 0.0554], ["Si", 0.333, 0.5001, 0.0551], ["Si", 0.501, 0.8347, 0.055], ["Si", 0.4982, 0.3327, 0.0555], ["Si", 0.6662, 0.6662, 0.0556], ["Si", 0.8333, 0.0001, 0.0552], ["Si", 0.6662, 0.1663, 0.0555], ["Si", 0.8338, 0.5011, 0.056], ["Si", 0.0007, 0.8337, 0.0555], ["Si", 0.0001, 0.3334, 0.0556], ["C", 0.1667, 0.5, 0.0694], ["C", 0.3333, 0.8333, 0.0694], ["C", 0.1667, 1.0, 0.0694], ["C", 0.3333, 0.3333, 0.0694], ["C", 0.5, 0.6667, 0.0694], ["C", 0.5, 0.1667, 0.0694], ["C", 0.6667, 0.5, 0.0694], ["C", 0.8333, 0.8333, 0.0694], ["C", 0.6667, 1.0, 0.0694], ["C", 0.8333, 0.3333, 0.0694], ["C", 0.0, 0.6667, 0.0694], ["C", 0.0, 0.1667, 0.0694], ["Si", 0.1667, 0.5, 0.1113], ["Si", 0.3333, 0.8333, 0.1113], ["Si", 0.1667, 1.0, 0.1113], ["Si", 0.3333, 0.3333, 0.1113], ["Si", 0.5, 0.6667, 0.1113], ["Si", 0.5, 0.1667, 0.1113], ["Si", 0.6667, 0.5, 0.1113], ["Si", 0.8333, 0.8333, 0.1113], ["Si", 0.6667, 1.0, 0.1113], ["Si", 0.8333, 0.3333, 0.1113], ["Si", 0.0, 0.6667, 0.1113], ["Si", 0.0, 0.1667, 0.1113], ["C", 0.1667, 0.6667, 0.1252], ["C", 0.3333, 0.0, 0.1252], ["C", 0.1667, 0.1667, 0.1252], ["C", 0.3333, 0.5, 0.1252], ["C", 0.5, 0.8333, 0.1252], ["C", 0.5, 0.3333, 0.1252], ["C", 0.6667, 0.6667, 0.1252], ["C", 0.8333, 0.0, 0.1252], ["C", 0.6667, 0.1667, 0.1252], ["C", 0.8333, 0.5, 0.1252], ["C", 0.0, 0.8333, 0.1252], ["C", 0.0, 0.3333, 0.1252], ["Si", 0.1667, 0.6667, 0.1669], ["Si", 0.3333, 0.0, 0.1669], ["Si", 0.1667, 0.1667, 0.1669], ["Si", 0.3333, 0.5, 0.1669], ["Si", 0.5, 0.8333, 0.1669], ["Si", 0.5, 0.3333, 0.1669], ["Si", 0.6667, 0.6667, 0.1669], ["Si", 0.8333, 0.0, 0.1669], ["Si", 0.6667, 0.1667, 0.1669], ["Si", 0.8333, 0.5, 0.1669], ["Si", 0.0, 0.8333, 0.1669], ["Si", 0.0, 0.3333, 0.1669], ["C", 1.0, 0.5, 0.1807], ["C", 0.1667, 0.8333, 0.1807], ["C", 0.0, 0.0, 0.1807], ["C", 0.1667, 0.3333, 0.1807], ["C", 0.3333, 0.6667, 0.1807], ["C", 0.3333, 0.1667, 0.1807], ["C", 0.5, 0.5, 0.1807], ["C", 0.6667, 0.8333, 0.1807], ["C", 0.5, 1.0, 0.1807], ["C", 0.6667, 0.3333, 0.1807], ["C", 0.8333, 0.6667, 0.1807], ["C", 0.8333, 0.1667, 0.1807], ["Si", 1.0, 0.5, 0.2226], ["Si", 0.1667, 0.8333, 0.2226], ["Si", 0.0, 0.0, 0.2226], ["Si", 0.1667, 0.3333, 0.2226], ["Si", 0.3333, 0.6667, 0.2226], ["Si", 0.3333, 0.1667, 0.2226], ["Si", 0.5, 0.5, 0.2226], ["Si", 0.6667, 0.8333, 0.2226], ["Si", 0.5, 1.0, 0.2226], ["Si", 0.6667, 0.3333, 0.2226], ["Si", 0.8333, 0.6667, 0.2226], ["Si", 0.8333, 0.1667, 0.2226], ["C", 0.1667, 0.6667, 0.2365], ["C", 0.3333, 0.0, 0.2365], ["C", 0.1667, 0.1667, 0.2365], ["C", 0.3333, 0.5, 0.2365], ["C", 0.5, 0.8333, 0.2365], ["C", 0.5, 0.3333, 0.2365], ["C", 0.6667, 0.6667, 0.2365], ["C", 0.8333, 0.0, 0.2365], ["C", 0.6667, 0.1667, 0.2365], ["C", 0.8333, 0.5, 0.2365], ["C", 0.0, 0.8333, 0.2365], ["C", 0.0, 0.3333, 0.2365], ["H", 0.1667, 0.6667, 0.2602], ["H", 0.3333, 0.0, 0.2602], ["H", 0.1667, 0.1667, 0.2602], ["H", 0.3333, 0.5, 0.2602], ["H", 0.5, 0.8333, 0.2602], ["H", 0.5, 0.3333, 0.2602], ["H", 0.6667, 0.6667, 0.2602], ["H", 0.8333, 0.0, 0.2602], ["H", 0.6667, 0.1667, 0.2602], ["H", 0.8333, 0.5, 0.2602], ["H", 0.0, 0.8333, 0.2602], ["H", 0.0, 0.3333, 0.2602], ["N", 0.8268, 0.6679, 0.6454], ["O", 0.4956, 0.6663, 0.6963], ["O", 0.4493, 0.6026, 0.9134], ["N", 0.4835, 0.9924, 0.7919], ["O", 0.8327, 0.1774, 0.9639], ["O", 0.6392, 0.6925, 0.8702], ["Hf", 0.0061, 0.8257, 0.6659], ["N", 0.6752, 0.8194, 0.961], ["N", 0.7571, 0.2931, 0.9181], ["N", 0.9856, 0.9839, 0.961], ["Hf", 0.3743, 0.9605, 0.7512], ["N", 0.9482, 0.4704, 0.8613], ["Hf", 0.0806, 0.693, 0.88], ["O", 0.8292, 0.6918, 0.7986], ["N", 0.6521, 0.2059, 0.8462], ["Hf", 0.1124, 0.6051, 0.7678], ["Hf", 0.66, 0.6289, 0.6752], ["O", 0.5213, 0.0139, 0.6414], ["Hf", 0.8258, 0.487, 0.9413], ["Si", 0.3274, 0.0389, 0.8781], ["Si", 0.8483, 0.9932, 0.8974], ["O", 0.0743, 0.0515, 0.6963], ["O", 0.2419, 0.666, 0.8538], ["N", 0.956, 0.8447, 0.746], ["O", 0.2969, 0.1698, 0.8723], ["O", 0.024, 0.4998, 0.6406], ["N", 0.2758, 0.7139, 0.7364], ["N", 0.1746, 0.5454, 0.6914], ["O", 0.4692, 0.578, 0.8229], ["Hf", 0.3081, 0.5342, 0.7234], ["O", 0.3027, 0.1508, 0.9636], ["O", 0.8324, 0.682, 0.9631], ["O", 0.3272, 0.1727, 0.6434], ["N", 0.7095, 0.0177, 0.9118], ["O", 0.5566, 0.9969, 0.7318], ["O", 0.3945, 0.4952, 0.7651], ["Si", 0.8359, 0.8343, 0.9481], ["Hf", 0.2113, 0.2245, 0.8415], ["Hf", 0.2843, 0.8209, 0.8202], ["O", 0.9171, 0.5699, 0.7512], ["O", 0.6672, 0.3552, 0.9666], ["O", 0.6587, 0.0037, 0.6821], ["Hf", 0.8578, 0.0205, 0.677], ["O", 0.1607, 0.6512, 0.915], ["Si", 0.8925, 0.0672, 0.8277], ["N", 0.3326, 0.6927, 0.9619], ["O", 0.7703, 0.2502, 0.7458], ["O", 0.8189, 0.8276, 0.6884], ["Hf", 0.0957, 0.4586, 0.8375], ["Hf", 0.9453, 0.2049, 0.758], ["O", 0.5479, 0.7779, 0.7804], ["Hf", 0.1595, 0.174, 0.9384], ["Si", 0.1902, 0.708, 0.7032], ["Si", 0.741, 0.6511, 0.8904], ["O", 0.4733, 0.0772, 0.8956], ["O", 0.7358, 0.5704, 0.716], ["Hf", 0.7401, 0.3597, 0.8772], ["Hf", 0.4385, 0.6395, 0.8649], ["O", 0.6996, 0.3904, 0.7954], ["N", 0.822, 0.8248, 0.9096], ["Hf", 0.5208, 0.1922, 0.81], ["Si", 0.7139, 0.1395, 0.938], ["O", 0.9874, 0.4753, 0.8021], ["Hf", 0.4681, 0.8076, 0.6702], ["Si", 0.9083, 0.6874, 0.7282], ["Si", 0.4715, 0.4747, 0.9284], ["Si", 0.6012, 0.9281, 0.7998], ["Hf", 0.6944, 0.3828, 0.7516], ["N", 0.8677, 0.1188, 0.7171], ["O", 0.8095, 0.0107, 0.8605], ["O", 0.459, 0.8145, 0.8895], ["O", 0.2757, 0.6226, 0.798], ["N", 0.3233, 0.6559, 0.6412], ["O", 0.6317, 0.5112, 0.9138], ["O", 0.0182, 0.2409, 0.8299], ["N", 0.3378, 0.2295, 0.8075], ["O", 0.153, 0.3165, 0.964], ["O", 0.8144, 0.1593, 0.6426], ["Hf", 0.3231, 0.2604, 0.7637], ["O", 0.0145, 0.1166, 0.9024], ["O", 0.4947, 0.4964, 0.9635], ["O", 0.3231, 0.8506, 0.6873], ["O", 0.1827, 0.9028, 0.89], ["O", 0.6825, 0.2271, 0.6922], ["O", 0.1068, 0.414, 0.7507], ["O", 0.3155, 0.354, 0.7081], ["O", 0.2507, 0.0471, 0.7345], ["O", 0.3408, 0.3255, 0.9179], ["O", 0.5128, 0.5006, 0.6441], ["O", 0.1555, 0.8356, 0.6401], ["Si", 0.4297, 0.6163, 0.7921], ["O", 0.3649, 0.0048, 0.844], ["Hf", 0.5104, 0.8025, 0.9339], ["Si", 0.1696, 0.509, 0.6554], ["N", 0.0601, 0.7533, 0.8325], ["O", 0.8853, 0.6226, 0.9028], ["O", 0.164, 0.8114, 0.9631], ["O", 0.5319, 0.8648, 0.8342], ["N", 0.008, 0.5229, 0.9632], ["Hf", 0.2329, 0.2341, 0.6723], ["Hf", 0.8607, 0.5569, 0.8232], ["Hf", 0.015, 0.8607, 0.7958], ["O", 0.554, 0.0213, 0.9586], ["O", 0.2558, 0.4215, 0.8572], ["O", 0.6529, 0.8206, 0.6436], ["N", 0.0926, 0.1358, 0.7586], ["N", 0.4914, 0.2222, 0.7583], ["N", 0.1869, 0.8262, 0.7802], ["Hf", 0.5919, 0.0118, 0.8712], ["O", 0.6645, 0.2952, 0.6411], ["N", 0.7866, 0.0425, 0.7981], ["Si", 0.0801, 0.0096, 0.7336], ["O", 0.7338, 0.5366, 0.8593], ["Si", 0.7043, 0.1208, 0.717], ["Si", 0.6657, 0.1586, 0.6586], ["Si", 0.168, 0.6669, 0.9504], ["N", 0.1651, 0.3452, 0.6461], ["N", 0.0367, 0.7223, 0.7013], ["O", 0.0002, 0.0096, 0.6429], ["O", 0.0161, 0.0148, 0.8257]]}, "definitions": "The barrier for holes is the channel's valence edge less the insulator's, and that for electrons is the insulator's conduction edge less the channel's. By our own rule, the glass's valence edge passes over one filled level for every 20 anions, which in oxides usually puts it 0.2 to 0.7 eV under the highest, and with nitrogen can put it further. Its conduction edge passes over up to as many empty levels that are spread over fewer than ten atoms.", "run_times": ["r²SCAN and HSE06 on the channel's crystal (8 atoms): 8 s on 16 vCPUs (Intel Xeon).", "melt, quench and vibrations of the glass with PET-MAD, 6 runs (110 atoms): 1,594 to 2,235 s each on 4 vCPUs (AMD EPYC).", "r²SCAN relaxation of the glass in the DFT code, 6 runs (110 atoms): 132 to 493 s each on 16 vCPUs (AMD EPYC, Intel Xeon).", "levels of the glass in the DFT code, once with HSE06 and twice with dielectric-dependent PBE0, 6 runs (110 atoms): 408 to 631 s each on 16 vCPUs (AMD EPYC, Intel Xeon).", "melt and quench of the insulator on the channel with PET-MAD, 10 runs (288 atoms): 636 to 1,786 s each on 16 vCPUs (AMD EPYC, Intel Xeon).", "r²SCAN relaxation of the stack in the DFT code, 10 runs (384 atoms): 231 to 625 s each on 16 vCPUs (AMD EPYC, Intel Xeon)."]}